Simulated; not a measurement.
{"formula": "C9H6N12S4Zn4", "space_group": "R3m", "property": "orbital make-up of the electronic states", "method": {"name": "r²SCAN+rVV10, with Löwdin's projections of the states", "program": "our DFT code", "known_error": "In our tests on 61 crystals, our DFT code and VASP agreed within 0.05 eV on a centre and 1 point on a share nine times in ten, but another choice of orbitals often changes a share by 10 to 60% of itself, and typically moves a centre by 0.1 eV, or by 0.3 for an early metal's d and 0.7 for a metal's p."}, "notes": ["Our DFT code projects the states on free atoms' orbitals, made orthogonal by Löwdin's method, and our own script averages over energy, so counts and shares are approximate.", "A shell's centre is the mean energy of the middle 80% of its filled states, over all its element's atoms, and its marks are the means around their 10% and 90% points. Its count includes its share of the bonds, so a formally empty shell has one too.", "In our tests against measurement (in arXiv:1505.05245 and arXiv:2007.11150), r²SCAN put the d states of Zn and Cd 1.6 to 3.2 eV too high.", "Energies are from the valence-band top, and states are counted down to −12 eV, or −17 for Zn 3d. A shell may have gaps between its marks, so its centre is a mean and needn't be a level. Weight in a distant band can pull a mark far out, and the centre too.", "The shares of the highest filled and the lowest empty state are means over any states that are degenerate with them. Those within 0.3 eV can differ, since a flatter band nearby can outweigh that state.", "The rest of the states lies in shells that aren't named, such as most elements' outer s, or in no orbital, as between the atoms. Most metals' empty p shells aren't projected on, so their neighbours' counts and shares take in part of that weight.", "The remaining notes are on the crystal's structure and ground state.", "The gap in r²SCAN+rVV10 is typically 20 to 30% too narrow, by our tests."], "caution": "Some of these results are doubtful; see the notes after them.", "values": {"filled_shells": {"Zn 3d": {"electrons_per_atom": 9.9, "centre_eV": -5.64, "lower_mark_eV": -6.7, "upper_mark_eV": -3.6}, "C 2p": {"electrons_per_atom": 2.4, "centre_eV": -5.33, "lower_mark_eV": -10.4, "upper_mark_eV": -2.0}, "N 2p": {"electrons_per_atom": 3.7, "centre_eV": -4.93, "lower_mark_eV": -10.2, "upper_mark_eV": -1.4}, "H 1s": {"electrons_per_atom": 0.7, "centre_eV": -7.54, "lower_mark_eV": -11.1, "upper_mark_eV": -5.5}, "S 3p": {"electrons_per_atom": 4.6, "centre_eV": -1.85, "lower_mark_eV": -5.6, "upper_mark_eV": -0.2}}, "shares_within_0.3_eV_of_the_valence_band_top_percent": {"S 3p": 68, "N 2p": 28, "C 2p": 1, "Zn 3d": 1, "the rest": 2}, "shares_within_0.3_eV_of_the_conduction_band_bottom_percent": {"N 2p": 47, "C 2p": 40, "S 3p": 1, "the rest": 11}, "shares_of_the_highest_filled_state_percent": {"S 3p": 66, "N 2p": 30, "C 2p": 2, "the rest": 1}, "shares_of_the_lowest_empty_state_percent": {"N 2p": 47, "C 2p": 38, "S 3p": 1, "the rest": 13}}, "structure": {"cell": {"a": 13.964, "c": 8.089}, "sites": [["Zn", "3a", 0, 0, 0], ["Zn", "9b", 0.0812, 0.9188, 0.4363], ["C", "9b", 0.1228, 0.8772, 0.8883], ["C", "18c", 0.1113, 0.3744, 0.2948], ["N", "9b", 0.0763, 0.9237, 0.9304], ["N", "9b", 0.1561, 0.8439, 0.3381], ["N", "18c", 0.1856, 0.4692, 0.2292], ["H", "18c", 0.0257, 0.3508, 0.3121], ["S", "3a", 0, 0, 0.2904], ["S", "9b", 0.1862, 0.8138, 0.8251]], "relaxed_in": "r²SCAN+rVV10", "starting_structure": "a measured one from the Crystallography Open Database"}, "ground_state": {"method": "r²SCAN+rVV10", "program": "our DFT code", "energy_above_hull_meV_per_atom": 216, "magnetic_order": "none"}, "notes_on_the_results": {"notes": ["What a shell has below the lowest energy that is counted, as in the 2s bands of N, O and F, is left out, so its count can be short. That limit may run through a band here, so the marks and centres of C 2p, N 2p and H 1s may depend on it."]}, "run_times": {"this_property": ["Our DFT code, r²SCAN+rVV10 single point with density of states (35 atoms, 4×4×4 k-mesh, 9×9×9 k-mesh for the density of states): 83 s on 16 vCPUs (AMD EPYC)."]}}